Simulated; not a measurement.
{"formula": "MgAl", "space_group": "P4/mmm", "property": "Bader charges", "method": {"name": "r²SCAN, with Bader's analysis of the density", "program": "our DFT code", "known_error": "In our tests on over 100 crystals, our DFT code's and VASP's mean charges of an element differed by 0.01 e in the median, and by about 0.3 e at most, in perchlorates, where our DFT code's match a calculation with all the electrons."}, "notes": ["A Bader charge is not an oxidation state: in a salt it's usually smaller, and in an alloy it also counts how the atoms share the space.", "Our own script averages the atoms' charges, and gives any maximum of the density on a bond between two like atoms of a non-metal or metalloid to those atoms.", "Electrons between the atoms, as in an electride, count as an atom's unless the density has a maximum there."], "caution": "The crystal's structure or ground state is in some doubt; see the notes after the results.", "structure": {"cell": {"a": 2.979, "c": 4.249}, "sites": [["Mg", "1a", 0, 0, 0], ["Al", "1d", 0.5, 0.5, 0.5]], "relaxed_in": "r²SCAN", "starting_structure": "a calculated one from the Materials Project"}, "values": {"mean_charges_e": {"Mg": 1.48, "Al": -1.48}, "mean_basin_volumes_Å3": {"Mg": 6.8, "Al": 30.9}}, "ground_state": {"method": "r²SCAN", "program": "our DFT code", "energy_above_hull_meV_per_atom": 24, "magnetic_order": "none"}, "notes_on_the_results": {"notes": ["The remaining notes are on the crystal's structure and ground state.", "Only estimates put some other structures of this formula higher, so one may still be lower. They rest on stored DFT results in VASP's r²SCAN, shifted by a fit to the scale of our DFT code's r²SCAN. Only the shift depends on structures that a learned potential relaxed."]}, "run_times": {"this_property": ["Our DFT code, r²SCAN single point with Bader charges (2 atoms, 5,324 k-points): 7 s on 4 vCPUs (AMD EPYC)."]}}